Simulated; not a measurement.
{"formula": "CsCo2PaO6", "space_group": "Cmcm", "property": "refractive index and optical absorption", "method": {"name": "r²SCAN+U by independent particles, moved to HSE06's gap, without excitons, local fields, phonons or spin–orbit coupling", "program": "dft", "known_error": "We have no test on magnets, and in our tests on 54 other crystals with direct gaps over 1.2 eV, it missed the refractive index measured below the gap by 3% on average."}, "notes": ["In a magnet one shift for all transitions is crude, and those within an ion's own shell, which colour many such crystals, are missing. If p, d or f levels of Pa form a band edge, spin–orbit coupling mixes them, which can brighten a weak or forbidden transition, though not one that parity forbids, and can shrink the spread between polarisations. r²SCAN+U misplaces the f levels of Pa, so the transitions from or to them are unreliable.", "Spin–orbit coupling, which is left out, narrows the band gap by an estimated 0.13 eV, and may move the onsets by as much.", "The onsets share the error of HSE06's gap. In our tests on 44 magnetic insulators of 3d metals, HSE06 missed the measured gap, mostly an edge of absorption, by 0.7 eV on average, and was usually too wide.", "The remaining notes are on the crystal's structure and ground state.", "Few compounds of Pa have been made, so a missing competing phase is likelier than usual.", "In our tests on oxides, the gap in r²SCAN with a U missed measured ones by 0.5 eV on average, and was about as often too wide as too narrow.", "With spin–orbit coupling a gap in r²SCAN+U is usually too narrow, so it needn't be nearer the real one than the gap without.", "r²SCAN+U can choose the wrong magnetic order, or give one to a crystal that really has none."], "caution": "Some of these results are doubtful; see the notes after them.", "structure": {"cell": {"a": 8.658, "b": 11.894, "c": 6.948}, "sites": [["Cs", "4c", 0, 0.1062, 0.25], ["Co", "8g", 0.1612, 0.3845, 0.25], ["Pa", "4c", 0, 0.6637, 0.25], ["O", "8f", 0, 0.3424, 0.066], ["O", "8g", 0.1762, 0.5343, 0.25], ["O", "8g", 0.1777, 0.7922, 0.25]], "relaxed_in": "r²SCAN+U (U = 2.3 eV on Co)", "starting_structure": "a calculated one from the Alexandria database"}, "values": {"refractive_index_at_long_wavelengths": 1.97, "electronic_permittivity": 3.86, "refractive_index_at_589_nm": 2.05, "refractive_index_at_589_nm_by_polarisation": {"along a": 2.08, "along b": 2.18, "along c": 1.87}, "birefringence_at_long_wavelengths": 0.256, "birefringence_at_589_nm": 0.314, "abbe_number": 15, "onset_of_direct_absorption_at_1_per_μm_eV": 3.53, "onset_above_band_gap_eV": 0.09, "onset_of_direct_absorption_at_10_per_μm_eV": 3.85, "direct_absorption_at_589_nm_per_μm": 0, "efficiency_of_an_ideal_solar_cell_0.5_μm_thick_by_direct_absorption_percent": 1.2}, "ground_state": {"method": "r²SCAN+U", "program": "dft", "energy_above_hull_meV_per_atom": 123, "magnetic_order": "antiferromagnetic"}, "notes_on_the_results": {"notes": ["Every transition is moved up by 1.31 eV, which makes the least direct gap 3.44 eV, as in HSE06. That is also its band gap.", "The transition across r²SCAN+U's least direct gap is forbidden or nearly so: its Kane energy 2|p|²/m is under 0.01 eV. The first transition at that point whose mean Kane energy is 1 eV or more lies 0.90 eV higher.", "Some polarisation reaches 1 per μm at 3.52 eV, and at 3.67 eV all of them do, a spread of 0.15 eV. By axis, it is first reached at 3.53 eV along a, 3.52 eV along b and 3.67 eV along c.", "Up to 10 eV, the mean ε₂, smoothed by 0.1 eV, has peaks of 3.7 at 4.3 eV, 3.3 at 5.1 eV and 3.1 at 6.6 eV.", "The order of its spins splits polarisations that the given structure makes alike, so the spread of the onsets is unsure, and the birefringence may owe something to that order.", "The remaining notes are on the crystal's structure and ground state.", "The ground state's band edges weren't searched for again with spin–orbit coupling, so its gap with that may be too wide."]}, "run_times": {"this_property": ["HSE06 single point with band energies (40 atoms, 12 k-points, bands at 7 k-points, spin-polarised): 16 min on 32 vCPUs (Intel Xeon).", "r²SCAN+U single point with independent-particle optics, 2 runs (40 atoms, 96 k-points, spin-polarised): 1.8 min (1 k-point for the optics, 149 empty bands) and 2.4 h (229 empty bands, k·p interpolation between the k-points) on 16 vCPUs.", "Together these used 47 vCPU-hours."]}}